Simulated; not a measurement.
{"formula": "InSnF6", "space_group": "Fm-3m", "property": "optical response and colour of a metal", "method": {"name": "r²SCAN", "program": "dft", "known_error": "In our tests on 21 metals, its reflectance near 633 nm missed the measured one by 4 percentage points in the median, but by 19 to 28 in copper, TiN and AuAl₂, and in an earlier test by 38 in VN."}, "notes": ["The spectrum is that of independent particles, without local fields or spin–orbit coupling. The free electrons' damping isn't calculated, but taken as 0.1 eV. The transitions between bands are smeared by 0.1 eV, and their lifetimes, which would smooth peaks and dips, are left out.", "A reflectance is a flat surface's at normal incidence, and the colour is that of its mirror reflection in daylight. They and ε are means over polarisations. The film is free-standing and has that mean ε, and the sunlight is AM1.5G. The sphere is far smaller than the wavelength, and a value for a range is a mean over photon energy.", "The lowest plasmon is taken as the first energy at which ε₁ rises through zero with an ε₂ under 2, or under 5 if that zero is sharp. The strongest peak of energy loss can lie far higher."], "caution": "The crystal's structure or ground state is in some doubt; see the notes after the results.", "values": {"unscreened_plasma_energy_of_free_electrons_eV": 2.89, "lowest_plasmon_eV": 1.55, "interband_onset_eV": 1.59, "width_of_clear_window_above_plasmon_eV": 0.04, "reflectance_percent": {"450 nm": 7, "550 nm": 15, "633 nm": 14, "650 nm": 14}, "permittivity_at_633_nm": {"ε1": 0.33, "ε2": 1.6}, "interband_ε2": {"0.5 eV": 0.0, "0.75 eV": 0.0, "1 eV": 0.0, "1.25 eV": 0.0, "1.5 eV": 0.65, "2 eV": 1.5, "3 eV": 0.44, "5 eV": 0.14}, "colour_CIELAB": {"L*": 44, "a*": -7, "b*": 19, "C*": 20}, "sunlight_absorbed_by_an_opaque_piece_percent": 62, "daylight_through_a_10_nm_film_percent": 86, "absorption_of_a_small_sphere_in_water_um2_per_um3": {"400 to 700 nm": 16, "700 to 1350 nm": 38}, "mean_interband_ε2_from_800_to_2500_nm": 0.09}, "structure": {"cell": {"a": 8.394}, "sites": [["In", "4a", 0, 0, 0], ["Sn", "4b", 0.5, 0.5, 0.5], ["F", "24e", 0.2512, 0, 0]], "relaxed_in": "r²SCAN", "starting_structure": "a calculated one from the Alexandria database"}, "ground_state": {"method": "r²SCAN", "program": "dft", "energy_above_hull_meV_per_atom": 123, "magnetic_order": "none"}, "notes_on_the_results": {"notes": ["With the transitions between bands, the lowest plasmon lies at 1.55 eV, where the mean ε₁ rises through zero and ε₂, with the free electrons' part, is 1.1.", "Up to 8 eV, the mean ε₂ of the transitions between bands has local peaks of 1.5 at 2.0 eV and 0.97 at 6.3 eV. It first reaches 1 at 1.59 eV. It stays under 1 from the plasmon up to 1.59 eV, which is a clear window of 0.04 eV, less than the transitions are smeared by.", "Between 0.5 and 5 eV, a small sphere of it in water absorbs with its most prominent peak at 1.14 eV, where its cross-section for each volume is 218 μm² per μm³ and ε is −3.5 + 0.56i. The sphere's plasmon needs ε₁ near −3.5 and a small ε₂.", "The remaining notes are on the crystal's structure and ground state.", "In our runs, under 1% of the halogen-rich crystals that began from a measured structure were metals without moments. So the real crystal may distort, split its valences or take moments, and have a gap, though HSE06 seldom opened one in such a metal's own structure."]}, "run_times": {"this_property": ["r²SCAN single point with independent-particle optics (8 atoms, 432 k-points, 79 bands, k·p interpolation between the k-points): 11 s on 4 vCPUs (AMD EPYC)."]}}